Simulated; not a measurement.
{"title": "Selective deposition: binding and first reactions of Zr(NMe₂)₄ [tetrakis(dimethylamido)zirconium] on TiN(111), with a full layer of O in the places of the next N, and H on one O in three", "notation": "A star marks what is bound to the surface. NMe₂ is dimethylamido.", "series": [{"series": "Selective deposition: Zr(NMe₂)₄ [tetrakis(dimethylamido)zirconium] on each surface", "what_changes": "the surface"}, {"series": "Selective deposition: each precursor on TiN(111), with a full layer of O in the places of the next N, and H on one O in three", "what_changes": "the precursor"}], "method": {"slab": "The slab was cut from the bulk crystal, with 7 atomic layers, of which 4 are Ti. The lowest 3 are held at the bulk's places. A held layer of O covers its back. For this record DFT relaxed all but the 48 held atoms of the slab's 112 (Ti₄₈N₃₆H₄O₂₄), in a periodic cell of 10.35 by 10.35 Å at 120° (0.93 nm²) that is 32.5 Å high.", "dft": "Plane-wave PAW DFT, with a cutoff of 540 eV (around which the plane waves fade out), a 3×3 mesh of k-points shifted from Γ by 0.5 and 0.5 of a step, Gaussian smearing of 0.2 eV and a dipole correction. Each gas is one molecule in a box, at the same cutoff. Structures were converged on r²SCAN+rVV10's own forces, to 0.03 eV/Å unless a doubt says otherwise, by our optimiser, in which a learned potential only chooses the next point. Each energy is then a single point with a search for lower electronic states, magnetic ones included. The values in optB88-vdW, rev-vdW-DF2 and RPBE are such single points on r²SCAN+rVV10's structures, and not those methods' own minima or saddles. RPBE has no dispersion term, so can put a state that dispersion binds, as it does a large adsorbed molecule, far too high.", "search_for_poses": "Poses of the whole molecule were proposed by the learned potential PET-MAD-S 1.6.0 and another learned potential, from 480 starts and by brief heating. DFT relaxed 11 of the lowest. The bound state is the lowest that stayed whole, of those and of the reactions' own starts, and a lower one may exist.", "search_for_reactions": "The sorts of reaction were chosen by rule, from the molecule's groups and the face's sites. Each was searched with the potential PET-MAD (PET-MAD-S 1.6, learned from r²SCAN without spin), with D3(BJ) added, from many docked starts at a few sites of each kind and from the lowest poses, by climbing from half-made bonds and by driving them. DFT followed the likeliest paths of the likeliest sorts, going by their tops and by how firmly their products are held. A product is its own path's, and a lower one may lie at another site. No barrier was searched for between the gas, the bound state and a path's own start. A lower path, or another reaction altogether, may exist.", "states": "All of these are r²SCAN+rVV10's, unless a key names another method. An atom's number is its place in the cell, and a bonded neighbour is any atom within about 1.3 times the sum of the covalent radii, which at a saddle can be a mere contact. Energies count from the surface before the step, with any arriving gas far away. Where a molecule has no bound empty level, its LUMO is a state of its box. The dipole is the whole cell's, and is positive where its positive end is on top. Positions are those of the molecule and the atoms that hold it, with the vacuum along +z."}, "known_errors": ["This method's transition states missed our check against measurements: r²SCAN+rVV10 put 18 of 19, mostly of small molecules on silicon and metals, lower against the gas than experiments do, and was off by 0.38 eV on average (76% of their mean size, or 3.7 decades in a rate at 250 °C), and rev-vdW-DF2 by 0.30 eV (59%). A second check judged r²SCAN+rVV10's mean errors by pass marks that we fixed beforehand. Its measurements are mostly of small molecules, and its desorptions mostly of weakly bound ones, near 200 K. The 55 free-energy barriers to desorption from metals were 22% off, mostly too high, which passes, but is no better than guessing one value for all (rev-vdW-DF2 was 30% off, mostly too low, and misses). Without Au and Ag r²SCAN+rVV10's error is 32%, which would miss. The 31 on bare oxides and graphite were 18% off, which passes (rev-vdW-DF2 was 29% off, and misses). The 20 prefactors of desorption were 1.5 decades off, mostly too high, which only just passes, but is no better than guessing one value for all. The 16 free-energy barriers to a first reaction on metals were 26% off, mostly too low, which misses (rev-vdW-DF2 was 26% off, mostly too low, and misses). The 14 free-energy barriers to a layer's decomposition on metals were 51% off, mostly too high, which misses, and is no better than guessing one value for all (rev-vdW-DF2 was 50% off, and misses). The worst was four times too high, in a perfect layer that left its fragments no free site, and 3 more layers gave no value. The 10 chances that a precursor reacts at a collision were 4.2 decades off, too high in 8, which misses, and is no better than guessing one value for all (rev-vdW-DF2 was 4.0 decades off, too high in 8, and misses). About half of those references are our estimates from the dose that saturates a face, whereas the calculation is for its best site. The 12 chances that H₂ or CH₄ reacts at a collision with a metal were 1.6 decades off, too high in 12, which passes (rev-vdW-DF2 was 1.0 decades off, too high in 10, and passes). The 43 full layers' densities were 27% off, which misses. On metals the outcome was right for 42 of 43 molecules that react on heating, and 18 of 27 that leave whole, which misses. Another 5 of its slowest cases hadn't ended. No rate was checked for a precursor of Mo, Ru or Hf, on a native oxide, or for any precursor on a layer.", "In r²SCAN+rVV10, 39 bound states moved by 0.02 eV on average (1% of the binding), and by 0.2 eV at most. The tops of 34 fastest reactions moved by 0.11 eV (11% of the barrier): four were lower by 0.1 to 0.5 eV, and three were higher, the worst by 0.8 and 1.2 eV. Once a slower reaction's top fell by 0.5 eV, which made it the fastest. Both searches share their potentials and their rules for sites, so they can miss the same path.", "Outside the rates, energies are electronic ones, extrapolated to no smearing, with no zero-point, thermal or entropy terms and no spin–orbit coupling. They hold for this slab and coverage, and the slab's size wasn't varied for this case.", "The face is one ideal slab, without steps, defects or impurities other than any that its description names, and it carries one such molecule in each cell.", "These are calculated steps on ideal slabs, and no forecast of whether or where a film grows, even where the methods agree. A rule that we built on such steps called 22 of 50 published cases of selective deposition rightly (44%), where always saying “no selectivity” gets 25.", "Our oxidised TiN ends in a closed, ordered layer, in which each O is bonded to three Ti, with no terminal OH or open Ti. In r²SCAN+rVV10 at 250 °C, eight inhibitors reacted 3 to 26 decades more slowly on it than on our amorphous TiO₂, so a real, disordered oxide on TiN may be far more reactive."], "doubts": ["The full, ordered layer is an idealised ending.", "Some of these results are doubtful; see the notes after them."], "binding": {"relaxed_poses_above_the_lowest_in_r²SCAN+rVV10_eV": "0.00 (it reacted), 0.51 (it reacted), 0.71 (it reacted), 0.71 (it reacted), 0.72 (it reacted), 0.72 (it reacted), 0.72 (it reacted), 0.72 (it reacted), 0.73 (it reacted), 0.73 (it reacted), 0.74 (it reacted). These are the relaxations' own energies, before any search for a lower magnetic state."}, "reactions": [{"sort": "exchange of its NMe₂ with the face's O–H", "equation": "O–H* + Zr(NMe₂)₄ → O–Zr(NMe₂)₃* + HNMe₂, with further changes of bonds", "reacting_bonds": {"where_the_path's_search_began": "at an OH bonded to three Ti, with that group's own hydrogen", "bonds_to_form": ["H94–N124", "Zr113–O93"], "bonds_to_break": ["O93–H94"], "bonds_free_to_break_or_stay": ["Zr113–N124"]}, "outcome": "No barrier was found along this path. DFT followed it downhill to the reacted state. It starts 0.66 eV below the reactants apart, with the gas's nearest atom 2.3 Å from one of the surface's.", "values": [{"quantity": "energy of the path's last minimum, from the reactants apart. It lies near or above the products apart, and no barrier between the two is known", "eV": {"r²SCAN+rVV10": -3.29, "optB88-vdW": -3.37, "rev-vdW-DF2": -2.92, "RPBE": 0.02}, "agreement": "The slab's 3 methods with dispersion agree on the sign, and span 0.45 eV, or 14% of r²SCAN+rVV10's value."}, {"quantity": "reaction energy with the by-product in the gas, from the reactants apart", "eV": {"r²SCAN+rVV10": -3.29, "optB88-vdW": -3.32, "rev-vdW-DF2": -3.0, "RPBE": -1.33}, "agreement": "The slab's 3 methods with dispersion agree on the sign, and span 0.32 eV, or 10% of r²SCAN+rVV10's value. RPBE, without dispersion, has the same sign as r²SCAN+rVV10."}], "states": [{"state": "the path's start", "is": "no minimum, but the point from which DFT's free relaxation began, as the potential's search placed it", "energy_eV": -0.66, "lengths_Å": {"H94–N124": 2.92, "Zr113–O93": 5.01, "O93–H94": 0.97, "Zr113–N124": 2.07}}, {"state": "the path's end", "is": "a minimum", "energy_eV": -3.29, "lengths_Å": {"H94–N124": 1.04, "Zr113–O93": 2.45, "O93–H94": 2.45, "Zr113–N124": 2.32}, "bonded_neighbours_Å": {"O93": "Ti79 2.04, Ti82 2.08, Ti83 2.10, Zr113 2.45", "H94": "N124 1.04", "Zr113": "N115 2.03, N142 2.14, N124 2.32, N133 2.37, O90 2.43, O93 2.45, O91 2.67", "N124": "H94 1.04, C123 1.47, C125 1.47, Zr113 2.32"}, "bader_charges_e": {"O93": -1.33, "H94": 0.48, "Zr113": 2.46, "N124": -1.15}, "work_function_eV": 2.85, "dipole_e_Å": 1.58, "other_bonds_since_the_reactants": "H86–N133, O90–Zr113 and O91–Zr113 formed, and O85–H86 parted"}, {"state": "the surface after the step", "is": "a minimum", "lengths_Å": {"Zr113–O93": 2.16}, "bonded_neighbours_Å": {"O93": "Ti83 2.09, Ti79 2.09, Ti82 2.11, Zr113 2.16", "Zr113": "N115 2.04, N142 2.07, N133 2.37, O93 2.16, O91 2.31, O90 2.38, C116 2.80"}, "bader_charges_e": {"O93": -1.35, "Zr113": 2.49}, "work_function_eV": 3.02, "dipole_e_Å": 1.49, "other_bonds_since_the_reactants": "H86–N133, O90–Zr113 and O91–Zr113 formed, and O85–H86 parted"}, {"state": "the leaving gas", "is": "a molecule of C₂H₇N", "lengths_Å": {"H94–N124": 1.01}, "bonded_neighbours_Å": {"H94": "N124 1.01", "N124": "H94 1.01, C125 1.45, C123 1.45"}, "bader_charges_e": {"H94": 0.34, "N124": -1.03}, "homo_lumo_gap_eV": {"r²SCAN+rVV10": 5.14}}], "positions_Å": {"the surface after the step": "Ti79 0.84 7.46 14.08; Ti82 3.47 5.97 14.29; Ti83 3.47 8.97 14.29; H86 -1.74 7.53 16.79; O90 0.03 6.06 15.35; O91 0.06 8.86 15.38; O93 2.48 7.48 15.37; Zr113 1.03 7.49 16.97; C114 1.13 4.43 18.19; N115 1.57 5.78 17.95; C116 3.01 5.91 18.17; H117 1.71 3.72 17.57; H118 1.27 4.14 19.24; H119 0.07 4.33 17.95; H120 3.28 5.75 19.23; H121 3.36 6.92 17.91; H122 3.57 5.21 17.54; C132 -1.74 6.36 18.42; N133 -1.23 7.53 17.68; C134 -1.61 8.79 18.35; H135 -1.67 5.49 17.77; H136 -2.79 6.50 18.69; H137 -1.15 6.20 19.32; H138 -1.31 9.63 17.73; H139 -2.69 8.84 18.50; H140 -1.10 8.86 19.32; C141 1.88 8.60 19.76; N142 1.55 8.91 18.38; C143 1.49 10.34 18.20; H144 1.87 7.53 19.94; H145 2.88 8.99 20.02; H146 1.17 9.08 20.45; H147 1.30 10.59 17.16; H148 0.72 10.80 18.84; H149 2.45 10.82 18.46"}, "notes_on_the_results": {"doubts": ["By the path's end, H86–N133 formed, and O85–H86 parted too. The energies include that."]}}], "rates": {"about": "Rates are by transition-state theory, from each named method's energies on r²SCAN+rVV10's structures, with a value for each temperature. The spread is the range of the methods' logarithms. rev-vdW-DF2 and optB88-vdW are close kin, so their agreement shows little. Gases are ideal, with their translation, rigid rotation, symmetry number and spin. Calculated vibrations are r²SCAN+rVV10's harmonic ones, of the whole molecule and of the surface's light atoms that it engages. A small imaginary one counts as real, and any under 50 cm⁻¹ is raised to that. Every site is taken to cover 0.2 nm², to match the calculated one, to ignore its neighbours and to trap each molecule that strikes it while it's empty. Desorption follows from that by detailed balance. “At once” marks a constant over kT/h, about 10¹³ s⁻¹, where this theory fails and no spread is given. A reaction's rate is how fast an unreacted site is converted for good, if that were its only reaction. A product can fall back until its by-product leaves, or until a further step uses it up, which is assumed to take a second. Only the time that a site spends unreacted is counted, so a rate can exceed that step's. The rate includes the wait for a molecule, so it can't exceed the collisions, and methods that all reach that limit may still differ on the barrier. Tunnelling, other conformers and a weakly bound molecule's free gliding are left out, so the spread isn't the whole error. These are single steps on an ideal face, and not rates of growth.", "celsius": [150, 250, 350, 450], "gas_pressure_Pa": 10, "log10_collisions_with_a_site_per_second": [4.2, 4.1, 4.1, 4.1], "reactions": [{"equation": "O–H* + Zr(NMe₂)₄ → O–Zr(NMe₂)₃* + HNMe₂, with further changes of bonds", "note": "No barrier was found on the path to its product, so its rate is an upper limit.", "vibrations": "calculated", "log10_chance_that_a_colliding_molecule_reacts_before_it_leaves": {"r²SCAN+rVV10": [0.0, 0.0, 0.0, 0.0], "rev-vdW-DF2": [0.0, 0.0, 0.0, 0.0], "optB88-vdW": [0.0, 0.0, 0.0, 0.0], "spread": [0.0, 0.0, 0.0, 0.0]}, "log10_rate_per_site_per_second": {"r²SCAN+rVV10": [4.2, 4.1, 4.1, 4.1], "rev-vdW-DF2": [4.2, 4.1, 4.1, 4.1], "optB88-vdW": [4.2, 4.1, 4.1, 4.1], "spread": [0.0, 0.0, 0.0, 0.0]}}]}, "notes_on_the_results": {"doubts": ["No bound state of the whole molecule was found, as the poses that DFT relaxed reacted.", "The search for poses also met a reacted state (Zr(NMe₂)₄ → ZrC₈H₂₄N₄(H₂)*, with what it took from the face in brackets) at about -3.9 eV in r²SCAN+rVV10, below the bound molecule and every product on the surface that is given. No path to it is given, so the molecule may be held more firmly than these values and rates suggest."]}, "run_times": ["placing of the adsorbate's starts, by geometry alone: 14 s on 4 vCPUs (AMD EPYC).", "relaxations with a learned potential, and not DFT (149 atoms): 102 s on one shared H100.", "search for poses with the learned potential PET-MAD-S 1.6.0 and D3 (149 atoms): 5,633 s on 16 vCPUs (AMD EPYC).", "r²SCAN+rVV10 relaxation, with the learned potential PET-MAD choosing the steps, 14 runs (112 to 149 atoms): 139 to 1,626 s each on 16 vCPUs (AMD EPYC, Intel Xeon).", "r²SCAN+rVV10 single point, with a search for lower electronic states, 5 runs (112 to 149 atoms): 655 to 1,893 s each on 16 vCPUs (AMD EPYC, Intel Xeon).", "r²SCAN+rVV10 relaxation of a molecule in the DFT code, with the learned potential PET-MAD choosing the steps (37 atoms): 100 s on 16 vCPUs (Intel Xeon).", "r²SCAN+rVV10 single point of a molecule in the DFT code, with a search for lower electronic states (37 atoms): 50 s on 16 vCPUs (AMD EPYC).", "search for the step's paths with the learned potential PET-MAD and D3(BJ) (149 atoms): 3,379 s on 32 vCPUs (Intel Xeon).", "r²SCAN+rVV10 search for saddles and their ends in the DFT code, with the learned potential PET-MAD choosing the steps (149 atoms): 979 s on 32 vCPUs (AMD EPYC).", "r²SCAN+rVV10 relaxation of a molecule in the DFT code, with the learned potential PET-MAD choosing the steps (10 atoms): 49 s on 8 vCPUs (Intel Xeon).", "r²SCAN+rVV10 single point of a molecule in the DFT code, with a search for lower electronic states (10 atoms): 19 s on 8 vCPUs (AMD EPYC).", "anneals by molecular dynamics, and relaxations with a learned potential, and not DFT (139 atoms): 66 s on one shared H100.", "rev-vdW-DF2 single point of a molecule in the DFT code, with a search for lower electronic states (37 atoms): 90 s on 16 vCPUs (Intel Xeon).", "optB88-vdW single point of a molecule in the DFT code, with a search for lower electronic states (37 atoms): 89 s on 16 vCPUs (Intel Xeon).", "RPBE single point of a molecule in the DFT code, with a search for lower electronic states (37 atoms): 15 s on 16 vCPUs (AMD EPYC).", "rev-vdW-DF2 single point of a molecule in the DFT code, with a search for lower electronic states (10 atoms): 13 s on 8 vCPUs (AMD EPYC).", "optB88-vdW single point of a molecule in the DFT code, with a search for lower electronic states (10 atoms): 12 s on 8 vCPUs (AMD EPYC).", "RPBE single point of a molecule in the DFT code, with a search for lower electronic states (10 atoms): 7 s on 8 vCPUs (AMD EPYC).", "rev-vdW-DF2 single point, with a search for lower electronic states (112 atoms): 385 s on 16 vCPUs (AMD EPYC).", "optB88-vdW single point, with a search for lower electronic states (112 atoms): 299 s on 16 vCPUs (AMD EPYC).", "RPBE single point, with a search for lower electronic states (112 atoms): 316 s on 16 vCPUs (AMD EPYC).", "rev-vdW-DF2 single points on 2 structures in the DFT code, with a search for lower electronic states (149 atoms): 1,035 s on 16 vCPUs (AMD EPYC).", "optB88-vdW single points on 2 structures in the DFT code, with a search for lower electronic states (149 atoms): 1,399 s on 16 vCPUs (Intel Xeon).", "RPBE single points on 2 structures in the DFT code, with a search for lower electronic states (149 atoms): 925 s on 16 vCPUs (AMD EPYC).", "r²SCAN+rVV10 force constants by finite differences in the DFT code, 21 runs (37 to 149 atoms): 1,061 to 3,052 s each on 16 vCPUs (AMD EPYC, Intel Xeon).", "r²SCAN+rVV10 force constants by finite differences in the DFT code (10 atoms): 420 s on 8 vCPUs (Intel Xeon)."]}